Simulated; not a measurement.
{"formula": "CaCo3O(PO4)3", "space_group": "P2_1/m", "property": "effective masses", "method": {"name": "r²SCAN+U without spin–orbit coupling or phonons, as the bare bands' conductivity masses, averaged over each edge's carriers at 300 K", "program": "The DFT code and BoltzTraP2 26.3.1"}, "notes": ["A carrier's mass is the harmonic mean over directions.", "The distance to the next band is the least at one k-point, among the states within 0.1 eV of the edge.", "The moments are held in their order, which a real crystal may have lost at 300 K. Another order, even of nearly the same energy, can halve or double a heavy mass.", "Values are capped at 50 mₑ. A heavier mass is only rough, and the interpolation's noise can make it far too light.", "These masses can depend strongly on the U, and with the same U two codes differed by a quarter in one of our tests. Real carriers in such a crystal may hop as small polarons, which are left out.", "The remaining notes are on the crystal's structure and ground state.", "In our tests on oxides, the gap in r²SCAN with a U missed measured ones by 0.5 eV on average, and was about as often too wide as too narrow.", "r²SCAN+U can choose the wrong magnetic order, or give one to a crystal that really has none."], "caution": "Some of these results are doubtful; see the notes after them.", "values": {"electron_mass_mₑ": 21, "electron_masses_by_direction_mₑ": {"along b": 6.9, "at 6° from a": "over 50", "at 6° from the normal to the ab plane": "over 50"}, "electron_density_of_states_mass_mₑ": 11, "effective_density_of_conduction_states_at_300_K_per_cm3": 8.6e+20, "distance_to_the_next_conduction_band_of_its_spin_eV": 0.06, "hole_mass_mₑ": 2.5, "hole_masses_by_direction_mₑ": {"along b": 0.85, "at 5° from c": "over 50", "at 5° from the normal to the bc plane": "over 50"}, "hole_density_of_states_mass_mₑ": 7.7, "effective_density_of_valence_states_at_300_K_per_cm3": 5.4e+20, "distance_to_the_next_valence_band_of_its_spin_eV": 0.0}, "structure": {"cell": {"a": 7.393, "b": 6.323, "c": 10.139, "beta": 100.32}, "sites": [["Ca", "2e", 0.3353, 0.25, 0.8028], ["Co", "2a", 0, 0, 0], ["Co", "2e", 0.3479, 0.25, 0.2039], ["Co", "2e", 0.7944, 0.25, 0.4345], ["P", "2e", 0.2204, 0.25, 0.4877], ["P", "2e", 0.6815, 0.25, 0.1119], ["P", "2e", 0.7398, 0.25, 0.7595], ["O", "2e", 0.0263, 0.25, 0.3976], ["O", "2e", 0.125, 0.25, 0.0953], ["O", "2e", 0.3614, 0.25, 0.3964], ["O", "2e", 0.4883, 0.25, 0.0291], ["O", "2e", 0.6383, 0.25, 0.2559], ["O", "2e", 0.7937, 0.25, 0.6221], ["O", "2e", 0.9221, 0.25, 0.8661], ["O", "4f", 0.2072, 0.5497, 0.9055], ["O", "4f", 0.2433, 0.06, 0.5841], ["O", "4f", 0.3786, 0.5614, 0.2141]], "relaxed_in": "r²SCAN+U (U = 2.3 eV on Co)", "starting_structure": "a calculated one from the Materials Project"}, "ground_state": {"method": "r²SCAN+U", "program": "dft", "energy_above_hull_meV_per_atom": 36, "magnetic_order": "antiferromagnetic", "kind_of_order_is_decided_in_this_method": false}, "notes_on_the_results": {"notes": ["Electrons: 6.88 mₑ along b, 2700 at 6° from a and over 10000 at 6° from the normal to the ab plane, with a harmonic mean of 20.6. Their density-of-states mass, with all bands and valleys, is 10.5 mₑ. At the edge's own wavevector, the next band of its spin lies 0.12 eV higher. Among the states within 0.1 eV of the edge, that vertical distance falls to about 0.06 eV.", "Holes: 0.85 mₑ along b, 70 at 5° from c and 260 at 5° from the normal to the bc plane, with a harmonic mean of 2.52. Their density-of-states mass, with all bands and valleys, is 7.73 mₑ. At the edge's own wavevector, the next band of its spin lies 0.03 eV lower. Among the states within 0.1 eV of the edge, that vertical distance falls to zero.", "HSE06 puts a band edge in another valley, so the masses may differ from these.", "The gap of these bands, 1.09 eV, is well under HSE06's, 2.32, but HSE06 can overstate the gaps of such compounds, so either may be the nearer.", "The magnetic cell is twice as large as the crystal's primitive cell. That folds the bands, so the next band can be the same one, brought from another wavevector."], "on_the_method": {"known_error": "We have no test on magnets or on bands as narrow as its electrons', whose masses depend strongly on the functional and the U, and whose real carriers often hop as small polarons."}}, "run_times": {"this_property": ["r²SCAN+U single point with band energies, 11 runs (80 atoms, 48 k-points, spin-polarised): from 70 s (bands at 2 k-points) to 13 min (bands at 160 k-points) on 16 vCPUs (AMD EPYC), summing to 58 min.", "BoltzTraP2, band interpolation and Boltzmann transport (80 atoms, 32 bands, 654 irreducible k-points): 14 s on 4 vCPUs (AMD EPYC).", "Together these used 15 vCPU-hours."]}}